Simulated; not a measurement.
{"formula": "La3Se4", "space_group": "I-43d", "property": "relaxed structure and ground state", "method": {"name": "LDA", "program": "dft", "in_general": "The crystal is relaxed with density functional theory in a plane-wave PAW code, using LDA, the local density approximation, with spin. DFT starts from a learned potential's guess (PET-MAD or PET-OMat) where that lies near the starting structure, and from the starting structure too where the guess goes far. A few collinear magnetic orders are tried wherever a moment survives, and the relaxation keeps the starting symmetry unless such an order lowers it. All this is at 0 K, for perfectly ordered crystals, without zero-point energy, spin–orbit coupling, a Hubbard U or long-range dispersion forces.", "caveats": ["Its PAW files were made for PBE, and in tests two programs' LDA formation energies typically differed by 0.01 eV per atom, and by 0.02 in oxides."]}, "values": {"volume_Å3_per_atom": 24.99, "density_g_per_cm3": 6.95, "formation_energy_eV_per_atom": -2.072, "band_gap_eV": 0.0, "magnetic_order": "none"}, "structure": {"cell": {"a": 8.878}, "sites": [["La", "12a", 0.375, 0, 0.25], ["Se", "16c", 0.0771, 0.0771, 0.0771]], "relaxed_in": "LDA", "starting_structure": "a measured one from the Crystallography Open Database", "before_relaxation": {"space_group": "I-43d", "cell": {"a": 9.06}, "sites": [["La", "12a", 0.375, 0, 0.25], ["Se", "16c", 0.075, 0.075, 0.075]]}}, "measured": ["Measured at an unlisted temperature: a = 9.060 Å (Solid Compound of Transition Elements, Int. Conference Stuttgart 1979, page 114, 1973; COD 1537932). The relaxed volume is 5.9% smaller. In the measured cell, the relaxed fractional coordinates put every atom within 0.04 Å of its measured place."], "notes_on_the_results": {"notes": ["Relaxed La₃Se₄: space group I-43d, 14 atoms in the primitive cell, 24.99 Å³ per atom, 6.95 g/cm³", "Neighbours: La has 8 Se (4 at 3.01 and 4 at 3.13 Å). Se has 6 La (3 at 3.01 and 3 at 3.13 Å).", "Formation energy: −2.072 eV per atom, from double hcp La (space group P6_3/mmc) and trigonal Se (space group P3_121).", "Magnetism: no moments. No lower state came from starting with parallel or opposed spins.", "Band gap (LDA): none, so it is a metal. The density of states at the Fermi level, averaged over about 0.1 eV, is 0.91 per eV per atom."]}, "run_times": {"this_calculation": ["LDA single point, 10 runs (14 atoms): from 9 s (5×5×5 k-mesh, light settings) to 47 s (5×5×5 k-mesh, spin-polarised, light settings) on 4 vCPUs, summing to 3.6 min.", "LDA single point, 2 runs (28 atoms, spin-polarised, light settings): 25 s (54 k-points) and 1.9 min (64 k-points) on 16 vCPUs.", "LDA relaxation (14 atoms, 5×5×5 k-mesh, 5 steps): 24 s on 4 vCPUs (Intel Xeon).", "LDA single point with band energies (14 atoms, 5×5×5 k-mesh, bands at 47 k-points): 37 s on 4 vCPUs (Intel Xeon).", "Together these used 55 vCPU-minutes."]}}